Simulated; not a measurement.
{"material": "amorphous Hf₄₆Si₃₉La₁₅ oxide", "family": "amorphous high-κ oxides", "design": {"base": "Hf", "second": "La", "second_percent": 15, "third": "Si", "third_percent": 39, "fourth": null, "fourth_percent": 0, "nitrogen": 0}, "nominal_atomic_percent": {"Hf": 15.73, "La": 5.13, "O": 65.81, "Si": 13.33}, "method": "One cell of this glass, which learned potentials quenched from the melt and DFT then relaxed. One cell's values scatter about the glass's. Springs kept the hot anions from pairing. So fast a quench leaves more disorder than a real glass has, and the composition may really crystallise or unmix. VASP then calculated the cells in r²SCAN+rVV10 at one k-point, without spin. A learned potential proposes how the ions follow a strain or a field, and directions in which it slides are pinned. That can leave one cell's modulus a fifth too high. The moduli are Voigt's averages, an upper bound. Neighbours are counted within 1.32 times the cation's usual distance to its three nearest anions, and their means are over the cations. The mean bond length averages each kind of bond's median. The formation energy is from the elements' crystals and molecules, with no correction. The electrons' responses are plain r²SCAN's. The spectrum is of independent electrons on a finer mesh, with the empty bands raised by HSE06's shift. Tauc's line is fitted where α is 30,000 to 200,000 per cm, and no gap is given where it ends well below the cells' lowest transitions. The index is at 633 nm, from ε∞ in a finite field, with that spectrum's dispersion.", "check_against_measurements": {"summary": "Against measurements on dense films and bulk glasses of oxides and oxynitrides, this method's mean error, and its root-mean-square error in a change, were: density 1% low and 5% (45 cases); Young's modulus 18% low and 21% (29 cases); index 1% high and 3% (34 cases); dielectric constant κ 3% low and 37% (76 cases); Tauc gap 13% low and 23% (31 cases, and 1 with no value). Over amorphous materials of all sorts, they were 1% high and 2% for 50 bond lengths, and 1% high and 13% for 53 coordination numbers. No formation energy or thermal conductivity was compared.", "properties": {"density": {"bar": "met", "least_change_taken_as_resolved": "12%"}, "Young's modulus": {"bar": "missed, with an error in a change of 21% (23% among films), against a bar of 11% and 64% for predicting no change", "least_change_taken_as_resolved": "26%"}, "refractive index": {"bar": "missed, with an error in a change of 4.1% among films, against a bar of 3.5% and 19% for predicting no change", "least_change_taken_as_resolved": "7%"}, "dielectric constant κ": {"bar": "missed, with an error in a change of 37% (45% among films), against a bar of 15% and 90% for predicting no change", "least_change_taken_as_resolved": "57%"}, "Tauc gap": {"bar": "missed, with an error in a change of 23%, against a bar of 9% and 39% for predicting no change", "least_change_taken_as_resolved": "26%"}, "mean bond length": {"bar": "missed, with an error in a change of 2.7% among films, against a bar of 2% and 22% for predicting no change", "least_change_taken_as_resolved": "4%"}, "mean coordination number": {"bar": "missed, with an error in a change of 13% (15% among films), against a bar of 10% and 69% for predicting no change", "least_change_taken_as_resolved": "17%"}}}, "atoms_in_the_cell": {"Hf": 16, "La": 4, "O": 64, "Si": 13}, "density_g_per_cm3": 6.297, "youngs_modulus_gpa": 107.361, "mean_coordination": 5.485, "mean_bond_length_angstrom": 2.036, "formation_energy_ev_per_atom": -3.429, "static_dielectric_constant": 11.668, "refractive_index": 1.86, "tauc_gap_ev": 6.06, "bulk_modulus_gpa": 90.444, "shear_modulus_gpa": 41.224, "electronic_dielectric_constant": 3.386, "hse06_gap_between_levels_at_gamma_ev": 5.301, "failures": [], "structure_from_the_learned_potential": {"cubic_cell_side_angstrom": 10.827, "positions_angstrom": {"Hf": [[7.703, 0.809, 9.725], [1.634, 9.405, 1.486], [3.487, 8.705, 5.091], [5.101, 2.972, 2.629], [4.416, 10.534, 2.39], [10.287, 2.389, 4.194], [7.505, 9.13, 7.938], [9.955, 0.651, 7.231], [10.436, 5.751, 1.809], [9.358, 10.354, 1.892], [4.251, 7.038, 7.826], [10.442, 8.671, 9.571], [3.854, 1.596, 10.535], [3.631, 5.29, 0.682], [9.921, 5.402, 9.475], [8.907, 2.747, 1.211]], "La": [[10.381, 6.505, 5.376], [2.569, 10.654, 7.655], [6.3, 3.692, 8.864], [5.778, 5.453, 4.922]], "O": [[3.829, 3.878, 4.055], [8.76, 2.478, 5.504], [0.357, 10.137, 3.019], [5.809, 1.611, 9.78], [8.062, 5.387, 8.746], [3.405, 2.468, 6.23], [8.999, 7.623, 7.836], [10.403, 0.42, 5.212], [8.732, 9.611, 9.569], [6.492, 3.286, 6.576], [0.327, 2.282, 6.918], [9.23, 6.628, 3.167], [10.292, 4.87, 7.315], [0.867, 7.569, 2.208], [8.043, 0.376, 7.67], [3.623, 3.344, 0.939], [4.451, 4.962, 7.249], [6.318, 9.949, 9.318], [8.186, 2.735, 9.943], [6.612, 3.159, 3.982], [3.932, 1.455, 3.709], [7.051, 9.35, 6.04], [3.144, 6.079, 9.529], [8.166, 0.714, 0.819], [1.409, 5.636, 0.355], [4.544, 10.239, 6.367], [5.542, 5.325, 10.645], [5.126, 9.444, 0.869], [5.259, 5.07, 2.265], [7.024, 3.669, 1.342], [1.9, 10.074, 5.319], [0.343, 3.572, 9.261], [2.118, 7.218, 4.646], [5.249, 9.699, 4.086], [3.002, 9.147, 2.997], [4.632, 8.058, 9.475], [8.182, 8.874, 2.316], [0.619, 6.757, 8.805], [2.807, 0.199, 1.16], [10.686, 9.828, 0.478], [10.079, 1.192, 9.179], [6.661, 7.124, 3.737], [3.202, 6.438, 2.222], [4.681, 7.267, 5.808], [9.912, 7.021, 10.757], [5.176, 1.351, 1.445], [9.315, 1.322, 2.864], [1.726, 8.309, 10.461], [1.983, 4.321, 7.293], [0.197, 9.905, 7.912], [9.778, 3.839, 2.834], [3.853, 2.957, 8.801], [1.473, 2.475, 4.315], [10.42, 8.653, 5.119], [9.569, 4.554, 0.408], [7.451, 6.436, 1.337], [8.017, 5.914, 6.022], [0.924, 5.396, 3.346], [10.778, 2.114, 0.675], [6.474, 7.237, 7.83], [1.871, 1.453, 9.675], [3.859, 10.561, 9.606], [2.881, 8.334, 7.228], [6.544, 0.936, 5.218]], "Si": [[3.462, 3.657, 7.396], [0.412, 9.948, 4.675], [1.732, 6.733, 9.991], [1.916, 6.687, 3.14], [7.811, 7.337, 2.697], [6.466, 5.186, 1.164], [7.869, 6.434, 7.511], [0.397, 2.012, 9.985], [0.53, 3.714, 7.603], [7.125, 2.441, 5.374], [5.908, 10.312, 5.46], [4.97, 9.465, 10.098], [3.057, 2.547, 4.597]]}}, "structure_relaxed_by_dft": {"cubic_cell_side_angstrom": 10.818, "positions_angstrom": {"Hf": [[7.693, 0.806, 9.718], [1.633, 9.393, 1.489], [3.486, 8.699, 5.093], [5.103, 2.971, 2.608], [4.412, 10.525, 2.4], [10.28, 2.399, 4.194], [7.507, 9.12, 7.936], [9.936, 0.662, 7.225], [10.427, 5.746, 1.8], [9.359, 10.356, 1.895], [4.249, 7.025, 7.822], [10.445, 8.673, 9.564], [3.85, 1.581, 10.538], [3.615, 5.276, 0.687], [9.896, 5.398, 9.466], [8.893, 2.745, 1.22]], "La": [[10.339, 6.504, 5.355], [2.574, 10.668, 7.645], [6.282, 3.671, 8.856], [5.768, 5.444, 4.91]], "O": [[3.835, 3.883, 4.043], [8.755, 2.461, 5.514], [0.363, 10.136, 3.017], [5.8, 1.599, 9.784], [8.032, 5.371, 8.742], [3.405, 2.465, 6.222], [8.989, 7.597, 7.837], [10.408, 0.439, 5.211], [8.735, 9.61, 9.546], [6.474, 3.282, 6.562], [0.334, 2.285, 6.915], [9.21, 6.634, 3.147], [10.276, 4.874, 7.309], [0.866, 7.565, 2.21], [8.022, 0.371, 7.663], [3.623, 3.329, 0.941], [4.46, 4.947, 7.254], [6.322, 9.917, 9.326], [8.179, 2.736, 9.919], [6.621, 3.151, 3.96], [3.93, 1.453, 3.699], [7.078, 9.33, 6.025], [3.14, 6.052, 9.51], [8.178, 0.721, 0.814], [1.414, 5.627, 0.365], [4.57, 10.224, 6.38], [5.521, 5.313, 10.61], [5.125, 9.428, 0.883], [5.245, 5.071, 2.248], [7.007, 3.674, 1.324], [1.913, 10.084, 5.308], [0.35, 3.575, 9.256], [2.11, 7.222, 4.658], [5.244, 9.687, 4.09], [2.995, 9.135, 3.001], [4.619, 8.031, 9.481], [8.169, 8.883, 2.304], [0.612, 6.752, 8.803], [2.813, 0.2, 1.163], [10.679, 9.825, 0.476], [10.065, 1.2, 9.167], [6.641, 7.118, 3.714], [3.197, 6.431, 2.234], [4.667, 7.25, 5.804], [9.902, 7.013, 10.753], [5.188, 1.337, 1.449], [9.308, 1.327, 2.87], [1.737, 8.293, 10.464], [1.987, 4.329, 7.292], [0.207, 9.913, 7.909], [9.752, 3.847, 2.84], [3.838, 2.929, 8.792], [1.476, 2.479, 4.304], [10.42, 8.657, 5.124], [9.568, 4.542, 0.404], [7.437, 6.446, 1.308], [7.995, 5.901, 6.017], [0.909, 5.398, 3.36], [10.764, 2.12, 0.681], [6.454, 7.229, 7.823], [1.867, 1.441, 9.669], [3.861, 10.541, 9.607], [2.892, 8.345, 7.231], [6.552, 0.929, 5.2]], "Si": [[3.461, 3.649, 7.392], [0.419, 9.954, 4.673], [1.735, 6.721, 9.978], [1.909, 6.684, 3.153], [7.794, 7.345, 2.675], [6.45, 5.195, 1.142], [7.849, 6.422, 7.509], [0.395, 2.014, 9.978], [0.53, 3.721, 7.597], [7.12, 2.438, 5.362], [5.924, 10.293, 5.459], [4.968, 9.44, 10.1], [3.059, 2.549, 4.585]]}}, "run_times": ["melt and quench on the learned potential PET-MAD-S 1.6 (with VASP's single points, to correct its pressure), 6 runs (97 to 102 atoms): 4,974 to 6,684 s each on 4 vCPUs (AMD EPYC).", "r²SCAN+rVV10 relaxation in VASP, 6 runs (97 to 102 atoms): 453 to 7,667 s each on 16 vCPUs (AMD EPYC).", "r²SCAN response to a field in VASP, 4 runs (97 to 102 atoms): 2,137 to 7,002 s each on 16 vCPUs (AMD EPYC).", "r²SCAN+rVV10 force constants in VASP, 4 runs (97 to 102 atoms): 547 to 1,171 s each on 16 vCPUs (AMD EPYC).", "r²SCAN+rVV10 elastic constants in VASP, 6 runs (97 to 102 atoms): 965 to 2,137 s each on 16 vCPUs (AMD EPYC, Intel Xeon).", "HSE06 levels in VASP, 4 runs (97 to 102 atoms): 208 to 457 s each on 16 vCPUs (AMD EPYC, Intel Xeon).", "r²SCAN optical spectrum in VASP, 4 runs (97 to 102 atoms): 910 to 1,089 s each on 16 vCPUs (AMD EPYC, Intel Xeon)."]}